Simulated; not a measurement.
{"formula": "Ca3PdAg8", "space_group": "R3m", "property": "relaxed structure and formation energy", "method": {"name": "r²SCAN", "program": "dft", "known_error": "On alloys and other crystals with few anions or none in our tests, it missed measured formation enthalpies by 0.05 eV per atom and volumes by 1.5% on average. Its competing phases and elements may have used any of our builds. Put on one zero, their energies agreed within 0.13 meV per atom in nine of ten, but about one magnetic run in fifty ended in another state."}, "notes": ["A learned potential took the relaxation's first steps, and DFT finished it. No distortion of lower symmetry was looked for, except any that an order of spins or orbitals brings, so the crystal may be unstable against one.", "The hull is built from a list of measured and predicted phases of these elements, in the same method. Most of those were relaxed by a learned potential and then loosely by DFT, which in a few left the potential's cell as it was.", "In our tests the cohesive energies of 22 transition metals missed by 0.4 eV per atom on average, and a compound carries its elements' errors in proportion.", "The states at the Fermi level are averaged over about 0.1 eV.", "A label such as Ca1 counts that element's sites, in the structure's order.", "The formation energy is relative to fcc Ca, fcc Pd (ferromagnetic in r²SCAN, unlike the real metal; the moments lower that metal by about 10 meV per Pd atom) and fcc Ag.", "Our list of phases has no other structure of this formula, so none was compared."], "structure": {"cell": {"a": 5.576, "c": 27.583}, "sites": [["Ca", "3a", 0, 0, 0], ["Ca", "3a", 0, 0, 0.1311], ["Ca", "3a", 0, 0, 0.5236], ["Pd", "3a", 0, 0, 0.6393], ["Ag", "3a", 0, 0, 0.32], ["Ag", "3a", 0, 0, 0.8202], ["Ag", "9b", 0.1673, 0.8327, 0.4022], ["Ag", "9b", 0.1677, 0.8323, 0.9046]], "relaxed_in": "r²SCAN", "before_relaxation": {"source": "a calculated one from the Alexandria database", "space_group": "R3m", "cell": {"a": 5.616, "c": 28.054}, "sites": [["Ca", "3a", 0, 0, 0], ["Ca", "3a", 0, 0, 0.1315], ["Ca", "3a", 0, 0, 0.5237], ["Pd", "3a", 0, 0, 0.6384], ["Ag", "3a", 0, 0, 0.3203], ["Ag", "3a", 0, 0, 0.8205], ["Ag", "9b", 0.1673, 0.8327, 0.4025], ["Ag", "9b", 0.1676, 0.8324, 0.9048]]}}, "values": {"formation_energy_eV_per_atom": -0.222, "energy_above_hull_meV_per_atom": 70, "cohesive_energy_eV_per_atom": 3.0, "band_gap_eV": 0.0, "states_at_fermi_level_per_eV_per_atom": 0.42, "unenhanced_sommerfeld_coefficient_mJ_per_K2_per_mol_of_atoms": 0.99, "density_g_per_cm3": 7.31, "volume_Å3_per_atom": 20.63, "magnetic_order": "none", "dimensions_of_bonding": 3, "is_polar": true, "nearest_neighbours_Å": {"Ag–Ag": 2.77, "Ca–Ag": 3.08, "Pd–Ag": 3.1}, "neighbours": {"Ca1": "12 Ag (3 at 3.09, 3 at 3.24 and 6 at 3.37 Å), 3 Pd at 3.31 Å and 1 Ca at 3.62 Å", "Ca2": "12 Ag (6 at 3.27, 3 at 3.28 and 3 at 3.35 Å) and 4 Ca (3 at 3.61 and 1 at 3.62 Å)", "Ca3": "12 Ag (6 at 3.08, 3 at 3.38 and 3 at 3.72 Å), 1 Pd at 3.19 Å and 3 Ca at 3.61 Å", "Pd": "12 Ag (3 at 3.10, 3 at 3.24 and 6 at 3.36 Å) and 4 Ca (1 at 3.19 and 3 at 3.31 Å)", "Ag1": "6 Ag (3 at 2.77 and 3 at 2.78 Å), 3 Ca at 3.24 Å and 3 Pd at 3.24 Å [icosahedron]", "Ag2": "6 Ag (3 at 2.83 and 3 at 2.84 Å) and 6 Ca (3 at 3.28 and 3 at 3.38 Å) [icosahedron]", "Ag3": "6 Ag (3 at 2.78, 2 at 2.80 and 1 at 2.83 Å), 1 Pd at 3.10 Å and 5 Ca (2 at 3.27, 2 at 3.37 and 1 at 3.72 Å) [icosahedron]", "Ag4": "6 Ag (3 at 2.77, 2 at 2.80 and 1 at 2.84 Å), 4 Ca (2 at 3.08, 1 at 3.09 and 1 at 3.35 Å) and 2 Pd at 3.36 Å [icosahedron]"}, "lowest_mixture_of_other_formulas": [{"formula": "Ca2Ag7", "space_group": "Cmcm", "share_of_atoms": 0.812, "formation_energy_eV_per_atom": -0.218, "structure_is_from": "the Materials Project"}, {"formula": "Ca2Pd2Ag", "space_group": "Immm", "share_of_atoms": 0.104, "formation_energy_eV_per_atom": -0.609, "structure_is_from": "the Materials Project"}, {"formula": "Ca2Pd3Ag", "space_group": "R-3m", "share_of_atoms": 0.083, "formation_energy_eV_per_atom": -0.617, "structure_is_by_analogy": true}], "energy_above_that_mixture_meV_per_atom": 70}, "notes_on_the_results": {"notes": ["No lower state came from starting with parallel spins."]}, "run_times": {"relaxation_and_ground_state": ["The learned potential PET-MAD, first guess at the structure, which DFT may not use (12 atoms): 15 s on 4 vCPUs (AMD EPYC).", "r²SCAN single point, 5 runs (12 atoms): from 35 s (196 k-points, light settings) to 71 s (196 k-points, spin-polarised, light settings) on 4 vCPUs (Intel Xeon), summing to 4.7 min.", "r²SCAN relaxation (12 atoms, 196 k-points, 4 steps): 15 s on 16 vCPUs (Intel Xeon).", "r²SCAN single point with band energies (12 atoms, 196 k-points, bands at 98 k-points): 38 s on 16 vCPUs (Intel Xeon).", "Together these used 34 vCPU-minutes."]}}